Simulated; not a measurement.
{"formula": "MoPt", "space_group": "Pmma", "property": "relaxed structure and ground state", "method": {"name": "r²SCAN", "program": "dft", "spin_orbit_shift_from": {"band gap": "r²SCAN+SOC", "formation energy": "r²SCAN+SOC"}, "in_general": "The crystal is relaxed with density functional theory in a plane-wave PAW code, using r²SCAN, a meta-GGA functional, with spin. DFT starts from a learned potential's guess (PET-MAD or PET-OMat) where that lies near the starting structure, and from the starting structure too where the guess goes far. A few collinear magnetic orders are tried wherever a moment survives, and the relaxation keeps the starting symmetry unless such an order lowers it. All this is at 0 K, for perfectly ordered crystals, without zero-point energy, spin–orbit coupling, a Hubbard U or long-range dispersion forces."}, "values": {"volume_Å3_per_atom": 15.12, "density_g_per_cm3": 15.98, "formation_energy_eV_per_atom": -0.348, "cohesive_energy_eV_per_atom": 6.0, "band_gap_eV": 0.0, "formation_energy_with_spin_orbit_eV_per_atom": -0.343, "band_gap_with_spin_orbit_eV": 0.0, "magnetic_order": "none"}, "structure": {"cell": {"a": 4.476, "b": 2.729, "c": 4.952}, "sites": [["Mo", "2e", 0.25, 0, 0.1623], ["Pt", "2f", 0.25, 0.5, 0.6632]], "relaxed_in": "r²SCAN", "starting_structure": "a calculated one from the Materials Project", "before_relaxation": {"space_group": "Pmma", "cell": {"a": 4.477, "b": 2.734, "c": 4.958}, "sites": [["Mo", "2e", 0.25, 0, 0.1618], ["Pt", "2f", 0.25, 0.5, 0.6627]]}}, "notes_on_the_results": {"notes": ["Relaxed MoPt: space group Pmma, 4 atoms in the primitive cell, 15.12 Å³ per atom, 15.98 g/cm³", "Neighbours: Mo has 4 Mo (2 at 2.73 and 2 at 2.76 Å) and 8 Pt (4 at 2.76, 2 at 2.82 and 2 at 2.83 Å) [anticuboctahedron]. Pt has 4 Pt (2 at 2.73 and 2 at 2.76 Å) and 8 Mo (4 at 2.76, 2 at 2.82 and 2 at 2.83 Å) [anticuboctahedron].", "Formation energy: −0.348 eV per atom, from bcc Mo (space group Im-3m) and fcc Pt (space group Fm-3m).", "Magnetism: no moments. No lower state came from starting with parallel or opposed spins.", "Band gap (r²SCAN): none, so it is a metal. The density of states at the Fermi level, averaged over about 0.1 eV, is 0.69 per eV per atom.", "In r²SCAN it is a metal with spin–orbit coupling and without it. The coupling raises the density of states at the Fermi level by 0.02 per eV per atom, to 0.71.", "In r²SCAN the coupling raises the formation energy by 0.005 eV per atom, to −0.343."]}, "run_times": {"this_calculation": ["r²SCAN single point, 12 runs: from 4 s (4 atoms, 144 k-points, spin-polarised) to 37 s (8 atoms, 264 k-points, spin-polarised, light settings) on 4 vCPUs, summing to 2.2 min.", "r²SCAN relaxation, 2 runs (4 atoms, 6 steps): 7 s (600 k-points) and 38 s (3,520 k-points) on 4 vCPUs.", "r²SCAN single point with band energies (4 atoms, 672 k-points, bands at 558 k-points): 12 s on 16 vCPUs (Intel Xeon).", "r²SCAN single point with density of states (4 atoms, 2,592 k-points): 19 s on 4 vCPUs (Intel Xeon 6975P-C).", "r²SCAN+SOC single point with density of states (4 atoms, 2,592 k-points): 3 s on one H100 GPU.", "Together these used 16 vCPU-minutes and 3 s of an H100."]}}